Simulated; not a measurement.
{"formula": "BaZnCl4", "space_group": "Pbcn", "property": "band gap under pressure", "method": {"name": "r²SCAN+rVV10, from cells of slightly less and more volume with the shape and atoms relaxed, at 0 K", "program": "dft", "known_error": "In our tests of r²SCAN on nine mostly stiff crystals without moments, the gap's dE/d ln V was on average 1.0 eV from the measured one and its dE/dP 7 meV per GPa, though a soft crystal's error per GPa can be many times that."}, "notes": ["The remaining notes are on the crystal's structure and ground state.", "The gap of a halide in r²SCAN+rVV10 is typically 25 to 35% too narrow, by our tests."], "structure": {"cell": {"a": 6.487, "b": 15.28, "c": 6.755}, "sites": [["Ba", "4c", 0, 0.1291, 0.25], ["Zn", "4c", 0, 0.3897, 0.25], ["Cl", "8d", 0.1425, 0.299, 0.0189], ["Cl", "8d", 0.2458, 0.037, 0.9071]], "relaxed_in": "r²SCAN+rVV10", "starting_structure": "a measured one from the Crystallography Open Database"}, "values": {"gap_slope_with_pressure_meV_per_GPa": 36.6, "gap_slope_with_log_volume_eV": -1.03, "least_direct_gap_slope_with_log_volume_eV": -1.03, "hydrostatic_bulk_modulus_GPa": 28.2}, "ground_state": {"method": "r²SCAN+rVV10", "program": "dft", "energy_above_hull_meV_per_atom": 0, "band_gap_eV": 5.37, "magnetic_order": "none"}, "notes_on_the_results": {"notes": ["With 2% less and more volume (steps of 0.02 in ln V), and the shape and atoms relaxed, the pressure changes by +0.59 and −0.54 GPa, which is a bulk modulus of 28.2 GPa. Each 1% of volume changes a by 0.17%, b by 0.24% and c by 0.59%.", "The r²SCAN+rVV10 gap changes by +19 meV when squeezed and by −22 meV when stretched, so dE/d ln V is −1.03 eV and dE/dP is 36.6 meV per GPa.", "The gap stays direct, so the least direct gap has nearly the same slope."]}, "run_times": {"this_property": ["r²SCAN+rVV10 relaxation in a fixed cell, 8 runs (24 atoms, 60 k-points): from 13 s (1 step) to 37 s (2 steps) on 16 vCPUs (AMD EPYC), summing to 3.4 min.", "r²SCAN+rVV10 single point with band energies, 3 runs (24 atoms, 18 k-points): from 10 s (bands at 26 k-points) to 16 s (bands at 33 k-points) on 16 vCPUs (AMD EPYC), summing to 41 s.", "Together these used 65 vCPU-minutes."]}}